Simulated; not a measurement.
{"formula": "Ag3Cu3P2S8", "space_group": "P1", "property": "Seebeck coefficient against doping and temperature", "of": {"carriers": "electrons"}, "method": {"name": "Boltzmann equation at a constant relaxation time, on r²SCAN's bands with spin–orbit coupling", "program": "The DFT code and BoltzTraP2 26.3.1"}, "notes": ["BoltzTraP2 interpolated the bands from 298 k-points that symmetry leaves distinct, and misses further points near the edges by about 1 meV.", "Each mass is that of one parabolic band with as many electrons and the same conductivity or Seebeck coefficient.", "The values without an axis are for grains of all orientations side by side. In so low a symmetry the axes are the conductivity's principal ones, which are found anew at each doping and temperature.", "While one sign of carrier conducts, the coefficient depends on how the relaxation time changes with energy, and not on its length. The second set of values has scattering in proportion to the density of states, which in doped crystals missed measurements by more, nearly always falling short, and sometimes had the wrong sign.", "Doping only moves the Fermi level in the static crystal's bands, which is crude at 10²¹ per cm³. Phonon drag and polarons are left out, and whether the crystal can be so doped or so heated isn't calculated.", "The remaining notes are on the crystal's structure and ground state.", "r²SCAN puts Cu's and Ag's filled d levels too high, so such a compound's gap is typically 0.6 to 1.1 eV too narrow, and can close."], "caution": "Some of these results are doubtful; see the notes after them.", "values": {"net_doping_per_cm3": [1e+18, 1e+19, 1e+20, 1e+21], "seebeck_coefficient_microvolt_per_K": {"300 K": [-317, -140, -44, -47], "600 K": [-420, -232, -109, -80], "900 K": [-521, -330, -179, -103]}, "seebeck_coefficient_with_scattering_by_density_of_states_microvolt_per_K": {"300 K": [-262, -94, 7, 54], "600 K": [-352, -164, -15, 97], "900 K": [-428, -234, -64, 73]}, "seebeck_coefficient_by_axis_microvolt_per_K": {"best conducting": {"300 K": [-319, -142, -54, -61], "600 K": [-430, -244, -135, -97], "900 K": [-548, -357, -211, -120]}, "second": {"300 K": [-316, -138, -40, -29], "600 K": [-415, -226, -92, -64], "900 K": [-504, -311, -154, -91]}, "third": {"300 K": [-316, -138, -34, -19], "600 K": [-412, -223, -88, -45], "900 K": [-501, -308, -152, -64]}}, "conductivity_over_relaxation_time_1e18_per_ohm_m_s": {"300 K": [0.1, 0.99, 6.9, 22], "600 K": [0.087, 0.83, 5.6, 20], "900 K": [0.056, 0.54, 4.0, 17]}, "conductivity_over_relaxation_time_by_axis_1e18_per_ohm_m_s": {"best conducting": {"300 K": [0.11, 1.1, 8.4, 42], "600 K": [0.099, 0.96, 7.2, 36], "900 K": [0.07, 0.67, 5.4, 30]}, "second": {"300 K": [0.1, 0.97, 6.6, 14], "600 K": [0.084, 0.8, 5.1, 13], "900 K": [0.052, 0.49, 3.5, 12]}, "third": {"300 K": [0.095, 0.89, 5.7, 12], "600 K": [0.077, 0.73, 4.5, 11], "900 K": [0.047, 0.44, 3.1, 9.7]}}, "undoped_seebeck_coefficient_microvolt_per_K": {"900 K": -506}, "undoped_seebeck_coefficient_with_scattering_by_density_of_states_microvolt_per_K": {"900 K": -797}, "undoped_seebeck_coefficient_by_axis_microvolt_per_K": {"best conducting": {"900 K": -484}, "second": {"900 K": -553}, "third": {"900 K": -488}}, "undoped_conductivity_over_relaxation_time_1e18_per_ohm_m_s": {"900 K": 0.00055}, "undoped_conductivity_over_relaxation_time_by_axis_1e18_per_ohm_m_s": {"best conducting": {"900 K": 0.0007}, "second": {"900 K": 0.00049}, "third": {"900 K": 0.00046}}, "undoped_carriers_of_each_sign_per_cm3": {"900 K": 7700000000000000.0}, "fermi_level_above_the_conduction_band_bottom_eV": {"300 K": [-0.03, 0.05, 0.24, 0.42], "600 K": [-0.12, 0.01, 0.2, 0.4], "900 K": [-0.27, -0.08, 0.12, 0.36]}, "conductivity_mass_in_electron_masses": {"300 K": [0.27, 0.29, 0.41, 1.3], "600 K": [0.32, 0.34, 0.5, 1.4], "900 K": [0.5, 0.52, 0.71, 1.6]}, "seebeck_mass_in_electron_masses": {"300 K": [0.25, 0.26, 0.32, 1.6], "600 K": [0.28, 0.29, 0.43, 1.4], "900 K": [0.41, 0.43, 0.57, 1.2]}, "highest_power_factor_over_relaxation_time_1e10_W_per_m_K2_s": {"300 K": 5.1, "600 K": 13, "900 K": 19}, "doping_at_that_power_factor_per_cm3": {"300 K": 7e+20, "600 K": 9e+20, "900 K": 8e+20}, "seebeck_coefficient_at_that_power_factor_microvolt_per_K": {"300 K": -52, "600 K": -83, "900 K": -111}, "with_a_coefficient_of_at_least_100_microvolt_per_K": {"highest_power_factor_over_relaxation_time_1e10_W_per_m_K2_s": {"300 K": 1.9, "600 K": 8.1}, "doping_at_that_power_factor_per_cm3": {"300 K": 1e+19, "600 K": 2e+20}, "seebeck_coefficient_at_that_power_factor_microvolt_per_K": {"300 K": -135, "600 K": -100}}, "gap_of_these_bands_eV": 1.46}, "structure": {"cell": {"a": 6.261, "b": 6.365, "c": 7.705, "alpha": 89.59, "beta": 89.63, "gamma": 89.48}, "sites": [["Ag", "1a", 0, 0, 0], ["Ag", "1a", 0.0079, 0.474, 0.7398], ["Ag", "1a", 0.4834, 0.2983, 0.4914], ["Cu", "1a", 0.0023, 0.4863, 0.2464], ["Cu", "1a", 0.4877, 0.8577, 0.7512], ["Cu", "1a", 0.494, 0.8416, 0.2468], ["P", "1a", 0.4944, 0.3482, 0.0019], ["P", "1a", 0.9805, 0.974, 0.4919], ["S", "1a", 0.313, 0.9351, 0.4967], ["S", "1a", 0.3624, 0.5026, 0.2161], ["S", "1a", 0.4001, 0.0326, 1.0012], ["S", "1a", 0.4005, 0.5022, 0.7772], ["S", "1a", 0.821, 0.363, 0.0141], ["S", "1a", 0.8521, 0.8471, 0.7159], ["S", "1a", 0.859, 0.8161, 0.278], ["S", "1a", 0.8894, 0.2846, 0.4752]], "relaxed_in": "r²SCAN", "starting_structure": "a calculated one from the Materials Project"}, "ground_state": {"method": "r²SCAN", "program": "dft", "energy_above_hull_meV_per_atom": 6, "magnetic_order": "none"}, "notes_on_the_results": {"notes": ["The bands have a gap of 1.46 eV, against a gap of 1.46 eV without spin–orbit coupling.", "Within 0.3 eV of their bottom, the conduction bands have minima at Γ (one valley).", "The undoped values hang on the gap, and the coefficient above all on the assumption that electrons and holes have the same relaxation time. At 900 K they hold only for a perfect crystal, since a real one's defects can outnumber so few carriers. At 300 and 600 K the gap is too wide for the sums to give them.", "The highest power factor is sought among the dopings of 10¹⁷ to 10²¹ per cm³ that give the coefficient the carriers' own sign, and leave the Fermi level within 0.5 eV of the gap. At 300 and 600 K its coefficient is under 100 μV/K in size, so the carriers' own conduction of heat would leave a poor thermoelectric."], "on_the_method": {"known_error": "In our only tests with gaps over 1 eV in r²SCAN, on three oxides and TiCoSb, whose gaps reach 2.2 eV, it fell short of all 14 measured coefficients, typically by a third."}}, "run_times": {"this_property": ["r²SCAN+SOC single point with band energies, 3 runs (16 atoms, 36 k-points): from 80 s (bands at 61 k-points) to 4.5 min (bands at 186 k-points) on 16 vCPUs (AMD EPYC), summing to 7.2 min.", "BoltzTraP2, band interpolation and Boltzmann transport (16 atoms, 24 bands, 298 irreducible k-points): 6 s on 4 vCPUs (AMD EPYC).", "BoltzTraP2, band interpolation and search for valleys (16 atoms, 24 bands, 298 irreducible k-points): 4 s on 4 vCPUs (AMD EPYC).", "Together these used 1.9 vCPU-hours."]}}